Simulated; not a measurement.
{"material": "amorphous Si₅₅N₂₈C₁₂H₅ at 2.424 g/cm³", "nominal_atomic_percent": {"C": 12.0, "H": 5.0, "N": 28.0, "Si": 55.0}, "how_its_cells_were_made": "Learned potentials (NEPs) cooled 6 melts of about 103 atoms (starting temperature 3400 to 4000 K) at 7.5 to 33 K/ps, at the stated density. Of several coolings of each, the amorphous one of lowest energy was annealed by the learned potential PET-MAD. The amorphous ones were 2 from NEP89 and 4 from the NEP fitted to PBEsol. VASP, in r²SCAN+rVV10 without spin, then relaxed each glass's atoms at 0 K. Springs hindered gas molecules from forming while it was hot. The density is an input. So fast a quench leaves far more dangling bonds than a real film has, and the composition may really crystallise or unmix.", "cell": "Number 1 of 6. One cell's values scatter about the glass's.", "atoms_in_the_cell": {"C": 12, "H": 5, "N": 29, "Si": 57}, "structure": {"method": "A learned potential's quench, last relaxed in r²SCAN+rVV10 by our DFT code.", "cubic_cell_side_angstrom": 11.389, "positions_angstrom": {"C": [[9.79, 9.94, 2.0], [0.42, 0.01, 9.19], [7.97, 2.82, 10.81], [9.06, 1.29, 8.33], [7.8, 4.23, 7.91], [6.21, 10.21, 5.56], [10.66, 3.03, 1.34], [7.65, 7.09, 8.28], [8.06, 9.18, 10.75], [1.81, 4.26, 2.85], [8.34, 0.75, 4.03], [10.39, 8.51, 4.81]], "H": [[1.93, 0.78, 2.52], [3.42, 10.02, 0.08], [10.26, 6.79, 10.58], [1.38, 6.22, 0.88], [4.82, 0.14, 0.81]], "N": [[2.95, 10.08, 8.79], [5.03, 5.75, 7.28], [8.74, 5.82, 5.45], [4.8, 0.4, 3.46], [6.93, 1.66, 6.46], [9.12, 0.47, 11.28], [5.22, 2.88, 8.39], [10.71, 4.43, 3.93], [6.83, 10.38, 2.08], [11.37, 1.78, 3.95], [1.81, 3.78, 11.31], [9.36, 2.84, 5.76], [10.73, 2.5, 10.25], [3.12, 5.2, 9.27], [7.04, 9.99, 8.46], [2.62, 7.4, 7.67], [0.61, 10.47, 4.08], [4.29, 1.84, 5.76], [5.72, 5.36, 9.86], [7.9, 3.81, 3.57], [4.09, 7.81, 10.15], [3.88, 5.51, 0.6], [9.62, 9.7, 8.31], [4.99, 8.59, 7.62], [2.13, 0.89, 7.18], [0.97, 9.58, 6.86], [6.6, 1.78, 1.8], [5.01, 0.15, 7.85], [10.43, 0.1, 6.07]], "Si": [[3.59, 8.48, 8.58], [8.51, 4.32, 9.76], [6.71, 10.45, 10.12], [0.03, 3.21, 2.9], [1.43, 2.46, 7.78], [1.2, 7.84, 6.76], [9.45, 10.16, 0.2], [9.65, 2.12, 0.2], [2.22, 5.01, 1.08], [10.0, 1.39, 4.93], [5.05, 5.69, 3.83], [11.13, 5.97, 7.68], [4.09, 11.33, 9.29], [6.01, 7.25, 7.17], [1.42, 4.54, 6.55], [6.04, 8.8, 1.66], [2.61, 3.59, 9.77], [4.62, 9.19, 11.14], [8.22, 8.8, 8.86], [8.07, 1.11, 9.97], [4.54, 10.46, 4.63], [10.92, 1.57, 8.86], [3.63, 3.83, 3.24], [5.89, 4.52, 8.29], [7.63, 7.67, 0.45], [4.19, 6.04, 10.36], [10.62, 5.45, 9.97], [0.84, 5.17, 4.28], [6.34, 2.79, 0.36], [9.2, 4.27, 4.71], [7.14, 5.24, 2.84], [8.29, 2.57, 7.14], [5.78, 10.08, 7.33], [11.25, 10.04, 5.59], [5.06, 4.53, 1.46], [10.7, 10.14, 9.61], [4.92, 2.05, 4.16], [1.56, 10.81, 7.98], [1.3, 0.64, 3.86], [8.9, 6.64, 2.2], [5.36, 1.69, 7.12], [5.69, 0.31, 1.99], [6.75, 8.35, 5.15], [8.39, 10.77, 2.74], [7.25, 6.19, 10.04], [7.49, 0.15, 5.67], [0.09, 3.67, 11.24], [4.56, 2.3, 9.98], [8.74, 5.8, 7.24], [7.18, 2.24, 3.44], [11.06, 9.29, 3.18], [2.94, 0.7, 5.65], [8.87, 7.41, 4.54], [3.22, 5.75, 7.61], [9.17, 11.13, 7.28], [0.69, 7.5, 4.41], [4.95, 8.13, 3.64]]}}, "density": {"method": "It's an input.", "g_per_cm3": 2.42}, "pressure": {"method": "The static pressure at that density, in r²SCAN+rVV10 by our DFT code.", "known_error": "It was within 1.5 GPa of VASP's in 19 films. It depends on the quench, and isn't a prediction of a deposited film's stress.", "gpa": -4.3}, "thermal_conductivity": {"method": "Calculated by the harmonic theory of Allen and Feldman, in r²SCAN+rVV10 without spin, by our plane-wave PAW DFT code. That relaxed the cell's atoms again at its volume, to 0.003 eV/Å, and found its force constants by perturbation theory, at 500 eV and the k-point (¼, ¼, ¼). They were interpolated to 4×4×4 wavevectors, with the long-ranged forces of the Born charges. A mode's diffusivity sums its couplings to the others by the heat flux, and we gave that sum's delta function a Gaussian's standard deviation of 1.5 meV, which is four spacings of the lower half of the modes. The modes have Bose–Einstein statistics, and the structure is frozen at every temperature. Anharmonicity, the long free paths of sound waves, any electrons' heat and a film's interfaces are left out.", "known_error": "It failed its check, and can read far too low. For 17 films of silicon nitride, silicon and carbon at room temperature, it gave a median 0.7 of the measured value, and 0.4 to 1.0 for eight in ten. It told them apart no better than one constant does. Hydrogenated silicon came out at a third of the measured value, and a bulk diamond-like carbon at under a tenth. Three carbon films read 0.8 to 1.5 at room temperature, and 0.4 to 0.9 at 100 K.", "cautions": ["Some of these results are doubtful; see the notes after them."], "at_300_k_w_per_m_k": 0.885, "along_x_y_and_z_at_300_k_w_per_m_k": [0.797, 1.03, 0.833], "by_temperature_w_per_m_k": {"100 K": 0.408, "150 K": 0.602, "200 K": 0.733, "250 K": 0.823, "300 K": 0.885, "400 K": 0.963, "500 K": 1.01, "600 K": 1.03}, "notes_on_the_results": {"cautions": ["In this cell, halving or doubling the Gaussian changes the value at 100 K by 18%."]}}, "dielectric_response": {"method": "Perturbation theory in r²SCAN+rVV10 by our DFT code, on a shifted 2×2×2 mesh, with the ions' part from the harmonic modes at Γ. One soft mode can dominate that part in a cell.", "known_error": "These weren't checked against measurements, and defect levels in a quenched cell's gap can inflate them. In 16 cells the electronic constant was a median 7% above that of a method in VASP, and the static one 11%.", "electronic_dielectric_constant": 7.84, "static_dielectric_constant": 11.6, "mean_born_charges_e": {"C": -2.57, "H": -0.53, "N": -2.98, "Si": 2.1}}, "run_times": ["r²SCAN+rVV10 relaxation, perturbation theory with a field and Allen–Feldman sums in our DFT code (103 atoms): 904 s on 16 vCPUs (AMD EPYC)."]}